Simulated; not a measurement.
{"formula": "CuF2", "space_group": "P2_1/c", "property": "relaxed structure and formation energy", "method": {"name": "r²SCAN", "program": "dft", "known_error": "On oxides and halides in our tests, it missed measured formation enthalpies by 0.07 eV per atom and volumes by 1% on average. Its competing phases and elements may have used any of our builds. Put on one zero, their energies agreed within 0.13 meV per atom in nine of ten, but about one magnetic run in fifty ended in another state."}, "notes": ["A learned potential took the relaxation's first steps, and DFT finished it. No distortion of lower symmetry was looked for, except any that an order of spins or orbitals brings, so the crystal may be unstable against one.", "The hull is built from a list of measured and predicted phases of these elements, in the same method. Most of those were relaxed by a learned potential and then loosely by DFT, which in a few left the potential's cell as it was.", "In our tests the cohesive energies of 22 transition metals missed by 0.4 eV per atom on average, and a compound carries its elements' errors in proportion.", "The formation energy is relative to fcc Cu and F₂ molecules.", "Its gap is called direct or indirect in the zone of the magnetic cell, which is twice as large as the crystal's primitive cell and folds its bands.", "r²SCAN can choose the wrong magnetic order, or give one to a crystal that really has none."], "caution": "Some of these results are doubtful; see the notes after them.", "structure": {"cell": {"a": 3.331, "b": 4.528, "c": 5.303, "beta": 120.58}, "sites": [["Cu", "2a", 0, 0, 0], ["F", "4e", 0.2483, 0.1993, 0.7904]], "relaxed_in": "r²SCAN", "before_relaxation": {"source": "a measured one from the Crystallography Open Database", "space_group": "P2_1/c", "cell": {"a": 3.309, "b": 4.569, "c": 5.362, "beta": 121.11}, "sites": [["Cu", "2a", 0, 0, 0], ["F", "4e", 0.2558, 0.2032, 0.7951]]}}, "values": {"formation_energy_eV_per_atom": -1.833, "energy_above_hull_meV_per_atom": 0, "cohesive_energy_eV_per_atom": 3.72, "band_gap_eV": 1.37, "gap_is_direct": false, "least_direct_gap_eV": 1.56, "density_g_per_cm3": 4.9, "volume_Å3_per_atom": 11.48, "magnetic_order": "antiferromagnetic", "kind_of_order_is_decided_in_this_method": true, "net_moment_μB_per_formula_unit": 0.0, "dimensions_of_bonding": 3, "is_polar": false, "nearest_neighbours_Å": {"Cu–F": 1.9}, "neighbours": {"Cu": "6 F (2 at 1.90, 2 at 1.92 and 2 at 2.34 Å) [CuF₆ octahedron, uneven bonds, angles 78 to 102°]", "F": "3 Cu (1 at 1.90, 1 at 1.92 and 1 at 2.34 Å, the nearest two 132° apart)"}, "shortest_distances_of_other_pairs_Å": {"Cu–Cu": 3.33}, "lowest_mixture_of_other_formulas": [{"formula": "Cu2F5", "space_group": "P-1", "share_of_atoms": 0.583, "formation_energy_eV_per_atom": -1.718, "structure_is_by_analogy": true}, {"formula": "Cu2F3", "space_group": "C2/c", "share_of_atoms": 0.417, "formation_energy_eV_per_atom": -1.536, "structure_is_by_analogy": true}], "energy_above_that_mixture_meV_per_atom": -191}, "measured": ["Measured at an unlisted temperature: a = 3.309 Å, b = 4.569 Å, c = 5.362 Å and β = 121.11° (Fischer et al., Journal of Physics and Chemistry of Solids 35, 1683, 1974; COD 1533167). The relaxed volume is 0.8% smaller. In the measured cell, the relaxed fractional coordinates put every atom within 0.03 Å of its measured place.", "The measured enthalpy of formation is −1.865 eV per atom, at 298.15 K, by solution calorimetry, taken here to be of the form with space group P2_1/c (Beyer, Bureau of Mines Report of Investigations 8329, 1978).", "The measured magnetic order is antiferromagnetic, at 1.9 K, by neutron diffraction, on a powder (Chatterji and Hansen, arXiv:1106.1349, 2011).", "The measured ordered moment of its Cu atoms is 0.75 μB, at 1.9 K, by neutron diffraction, on a powder (Chatterji and Hansen, arXiv:1106.1349, 2011).", "The measured Néel temperature is 72 ± 9 K, by neutron diffraction, on a powder (Chatterji and Hansen, arXiv:1106.1349, 2011).", "The measured heat capacity is 21.83 J/(K·mol of atoms), at 298.15 K, by low-temperature calorimetry (Boo and Stout, The Journal of Chemical Physics, 1979).", "The measured standard entropy is 25.81 J/(K·mol of atoms), at 298.15 K, by low-temperature calorimetry (Boo and Stout, The Journal of Chemical Physics, 1979).", "A measured enthalpy of formation is usually for about 298 K, and from the elements in their standard states. It includes zero-point motion and the heat that the compound and its elements take up from 0 K, which a calculated formation energy leaves out.", "A real order can be non-collinear, or repeat over a longer distance than any of the few arrangements that are calculated.", "An ordered moment that is measured by neutrons includes the orbital part, and in an antiferromagnet is lowered by zero-point fluctuations of the spins, while a calculated one is the spin within a sphere.", "Measured: cohesive energy 3.55 eV per atom (heats of formation).", "Measured: density 4.85 g/cm³.", "Measured: formation enthalpy -531 kJ/mol (298 K).", "Measured: formation enthalpy -539 kJ/mol (298 K).", "Measured: formation enthalpy -540 kJ/mol (298 K).", "Measured: volume 11.57 Å³/atom (diffraction).", "Measured: volume 11.45 Å³/atom (diffraction)."], "notes_on_the_results": {"notes": ["Through its 6 F, Cu shares edges with 2 Cu, and corners with 8 Cu (Cu–F–Cu 125 to 132°).", "The strongest bonds, judged by their lengths, form a three-dimensional network, which would be layers without the Cu–F bonds of 2.34 Å or more.", "Only estimates put some other structures of this formula higher, so one may still be lower. They rest partly on a stored DFT result in the DFT code's r²SCAN, and partly on a structure that a learned potential relaxed, and DFT didn't. The nearest are in space groups Pbca and P4/mmm, and are estimated to lie about 15 and 195 meV per atom higher.", "The relaxed crystal is itself among the listed phases, one from the Materials Project, and the Materials Project or the COD lists a sample in its space group.", "Without a U, the gap in r²SCAN of a compound with moments on an open d shell can be several times too narrow."]}, "run_times": {"relaxation_and_ground_state": ["r²SCAN single point, 18 runs: from 4 s (6 atoms, 270 k-points, light settings) to 21 s (12 atoms, 140 k-points, spin-polarised, light settings) on 4 vCPUs, summing to 3.7 min.", "r²SCAN single point, 2 runs (12 atoms, spin-polarised, light settings): 8 s (135 k-points) and 8 s (150 k-points) on 16 vCPUs (AMD EPYC).", "r²SCAN relaxation, 4 runs (spin-polarised): from 7 s (12 atoms, 294 k-points, 2 steps) to 13 s (12 atoms, 72 k-points, 5 steps) on 16 vCPUs (Intel Xeon), summing to 42 s.", "r²SCAN single point with band energies, 2 runs (12 atoms, 294 k-points, spin-polarised): 20 s (bands at 15 k-points) and 26 s (bands at 153 k-points) on 16 vCPUs (Intel Xeon).", "Together these used 42 vCPU-minutes."]}}